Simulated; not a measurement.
{"material": "amorphous Ti₀.₆Al₀.₄O₁.₈ on GaN", "family": "amorphous insulators on GaN and silicon carbide", "design": {"channel": "GaN", "host": "Ti", "guest": "Al", "share": 0.4, "nitrogen": 0}, "what": "one periodic stack of amorphous Ti₀.₆Al₀.₄O₁.₈ and GaN(0001), with two interfaces", "formula": "Al16Ga120Ti24H18N120O81", "method": "Quenched from the melt with the learned potential PET-MAD, and partly relaxed in r²SCAN with the channel's inner planes held. The barriers use this stack's line-up, HSE06 edges for the channel, and dielectric-dependent PBE0 edges for the vibrating glass. The channel is two mirrored halves, whose backs are capped with hydrogen and face each other across a gap.", "check_against_measurements": {"summary": "Barriers for holes were compared with 18 photoemission values from three groups, mostly of simple oxides on GaN. A change of insulator within one group's values was 0.63 eV off, against 1.03 eV for predicting no change, but among the metal oxides alone it was hardly better than predicting no change. Barriers for electrons failed the same check (1.6 eV off, no better than no change), and oxynitrides, the interface's own dipole and the other properties are unchecked.", "properties": {"barrier for holes": {"bar": "missed, with an error in a change of 0.63 eV, where 0.5 was allowed and predicting no change gives 1.03", "least_change_taken_as_resolved": "0.65 eV"}}, "failed": {"barrier for electrons": "an error in a change of 1.63 eV, against a bar of 0.50 and 1.60 for predicting no change"}}, "known_limit": "Against 12 measured cases on GaN and SiC, ten of this method's conduction edges were within about 0.8 eV, as often high as low. MgO's was about 3 eV too low, and that of an oxide of Al and Ti 1.5 eV too high. So a change in the barrier for electrons between insulators was no better than predicting none.", "caveats": ["By our own rule, a cell is partly crystallised if its cations' strongest Bragg peak is over half a perfect crystal's. Glassy ones have 0.15 to 0.4 of it, and some lie between.", "The hybrid's gaps of these glasses can miss those of real films by about 2 eV either way. Silica's is 9.9 eV against a measured 8.9 (Afanas'ev and Stesmans, 2000), and MgO's barriers on GaN are 2.3 eV for holes and 0.1 for electrons, against a measured 1.2 and 2.8 (Supardan and colleagues, 2019)."], "why_null": "On GaN, this method put the conduction edge about 3 eV too low for MgO, and 1.5 eV too high for an oxide of Al and Ti, so it gives no barrier for electrons for insulators like those.", "against_photoemission": "This very pair wasn't compared. In the check's Al₀.₆₄Ti₀.₃₆O₁.₆₈ on GaN, the insulator's conduction edge over the channel's valence edge is 1.55 eV above one group's measured value, and the barrier for holes is 0.66 eV above one group's measured value. This design may miss by another amount.", "quench_ps": 14.1, "partly_crystallised": false, "strongest_bragg_peak_of_the_cations": 0.294, "barriers_ev": {"electrons": null, "holes": 0.814}, "r2scan_gap_at_one_k_point_ev": 2.197, "largest_force_left_ev_angstrom": 0.784, "structure_from_learned_potential": {"lattice_angstrom": [[9.567, 5.524, 0.0], [-9.567, 5.524, 0.0], [0.0, 0.0, 45.573]], "sites_fractional": [["Ga", 0.9953, 0.4939, 0.6171], ["Ga", 0.1706, 0.8426, 0.6148], ["Ga", 0.994, 0.0011, 0.6148], ["Ga", 0.1676, 0.3389, 0.6176], ["Ga", 0.3329, 0.6664, 0.614], ["Ga", 0.3392, 0.1677, 0.6182], ["Ga", 0.4983, 0.5008, 0.6142], ["Ga", 0.6649, 0.838, 0.6168], ["Ga", 0.4941, 0.9941, 0.6128], ["Ga", 0.665, 0.3352, 0.6158], ["Ga", 0.8388, 0.6678, 0.6131], ["Ga", 0.833, 0.1651, 0.612], ["N", 0.1622, 0.6673, 0.6037], ["N", 0.3344, 0.0058, 0.5998], ["N", 0.169, 0.1693, 0.6052], ["N", 0.3307, 0.4982, 0.6005], ["N", 0.5, 0.8311, 0.5998], ["N", 0.4996, 0.3337, 0.6013], ["N", 0.6692, 0.6702, 0.6033], ["N", 0.8292, 0.9965, 0.5996], ["N", 0.6631, 0.1664, 0.6025], ["N", 0.8328, 0.4976, 0.601], ["N", 0.0014, 0.8381, 0.6004], ["N", 0.0025, 0.3349, 0.6008], ["Ga", 0.1656, 0.6665, 0.5594], ["Ga", 0.3331, 0.0013, 0.5579], ["Ga", 0.1678, 0.1677, 0.56], ["Ga", 0.3324, 0.4991, 0.5583], ["Ga", 0.5006, 0.8328, 0.5579], ["Ga", 0.4996, 0.3327, 0.5588], ["Ga", 0.6668, 0.6678, 0.5591], ["Ga", 0.8325, 0.9985, 0.5577], ["Ga", 0.6659, 0.167, 0.5586], ["Ga", 0.8335, 0.4991, 0.5584], ["Ga", 0.0006, 0.8345, 0.5581], ["Ga", 0.0017, 0.3345, 0.5584], ["N", 0.0, 0.5, 0.5446], ["N", 0.1667, 0.8333, 0.5446], ["N", 0.0, 0.0, 0.5446], ["N", 0.1667, 0.3333, 0.5446], ["N", 0.3333, 0.6667, 0.5446], ["N", 0.3333, 0.1667, 0.5446], ["N", 0.5, 0.5, 0.5446], ["N", 0.6667, 0.8333, 0.5446], ["N", 0.5, 0.0, 0.5446], ["N", 0.6667, 0.3333, 0.5446], ["N", 0.8333, 0.6667, 0.5446], ["N", 0.8333, 0.1667, 0.5446], ["Ga", 0.0, 0.5, 0.5017], ["Ga", 0.1667, 0.8333, 0.5017], ["Ga", 0.0, 0.0, 0.5017], ["Ga", 0.1667, 0.3333, 0.5017], ["Ga", 0.3333, 0.6667, 0.5017], ["Ga", 0.3333, 0.1667, 0.5017], ["Ga", 0.5, 0.5, 0.5017], ["Ga", 0.6667, 0.8333, 0.5017], ["Ga", 0.5, 0.0, 0.5017], ["Ga", 0.6667, 0.3333, 0.5017], ["Ga", 0.8333, 0.6667, 0.5017], ["Ga", 0.8333, 0.1667, 0.5017], ["N", 0.1667, 0.6667, 0.4876], ["N", 0.3333, 1.0, 0.4876], ["N", 0.1667, 0.1667, 0.4876], ["N", 0.3333, 0.5, 0.4876], ["N", 0.5, 0.8333, 0.4876], ["N", 0.5, 0.3333, 0.4876], ["N", 0.6667, 0.6667, 0.4876], ["N", 0.8333, 1.0, 0.4876], ["N", 0.6667, 0.1667, 0.4876], ["N", 0.8333, 0.5, 0.4876], ["N", 0.0, 0.8333, 0.4876], ["N", 1.0, 0.3333, 0.4876], ["Ga", 0.1667, 0.6667, 0.4447], ["Ga", 0.3333, 1.0, 0.4447], ["Ga", 0.1667, 0.1667, 0.4447], ["Ga", 0.3333, 0.5, 0.4447], ["Ga", 0.5, 0.8333, 0.4447], ["Ga", 0.5, 0.3333, 0.4447], ["Ga", 0.6667, 0.6667, 0.4447], ["Ga", 0.8333, 1.0, 0.4447], ["Ga", 0.6667, 0.1667, 0.4447], ["Ga", 0.8333, 0.5, 0.4447], ["Ga", 0.0, 0.8333, 0.4447], ["Ga", 1.0, 0.3333, 0.4447], ["N", 0.0, 0.5, 0.4306], ["N", 0.1667, 0.8333, 0.4306], ["N", 0.0, 0.0, 0.4306], ["N", 0.1667, 0.3333, 0.4306], ["N", 0.3333, 0.6667, 0.4306], ["N", 0.3333, 0.1667, 0.4306], ["N", 0.5, 0.5, 0.4306], ["N", 0.6667, 0.8333, 0.4306], ["N", 0.5, 0.0, 0.4306], ["N", 0.6667, 0.3333, 0.4306], ["N", 0.8333, 0.6667, 0.4306], ["N", 0.8333, 0.1667, 0.4306], ["Ga", 0.0, 0.5, 0.3877], ["Ga", 0.1667, 0.8333, 0.3877], ["Ga", 0.0, 0.0, 0.3877], ["Ga", 0.1667, 0.3333, 0.3877], ["Ga", 0.3333, 0.6667, 0.3877], ["Ga", 0.3333, 0.1667, 0.3877], ["Ga", 0.5, 0.5, 0.3877], ["Ga", 0.6667, 0.8333, 0.3877], ["Ga", 0.5, 0.0, 0.3877], ["Ga", 0.6667, 0.3333, 0.3877], ["Ga", 0.8333, 0.6667, 0.3877], ["Ga", 0.8333, 0.1667, 0.3877], ["N", 0.1667, 0.6667, 0.3737], ["N", 0.3333, 1.0, 0.3737], ["N", 0.1667, 0.1667, 0.3737], ["N", 0.3333, 0.5, 0.3737], ["N", 0.5, 0.8333, 0.3737], ["N", 0.5, 0.3333, 0.3737], ["N", 0.6667, 0.6667, 0.3737], ["N", 0.8333, 1.0, 0.3737], ["N", 0.6667, 0.1667, 0.3737], ["N", 0.8333, 0.5, 0.3737], ["N", 0.0, 0.8333, 0.3737], ["N", 1.0, 0.3333, 0.3737], ["H", 0.3333, 1.0, 0.3513], ["H", 0.1667, 0.1667, 0.3513], ["H", 0.3333, 0.5, 0.3513], ["H", 0.5, 0.8333, 0.3513], ["H", 0.6667, 0.6667, 0.3513], ["H", 0.6667, 0.1667, 0.3513], ["H", 0.8333, 0.5, 0.3513], ["H", 0.0, 0.8333, 0.3513], ["H", 1.0, 0.3333, 0.3513], ["Ga", 0.9961, 0.5051, 0.9976], ["Ga", 0.169, 0.8372, 0.0016], ["Ga", 0.0, 0.0049, 0.9991], ["Ga", 0.1626, 0.3349, 0.9974], ["Ga", 0.3278, 0.6659, 0.0011], ["Ga", 0.3336, 0.1657, 0.0022], ["Ga", 0.4916, 0.4941, 0.0003], ["Ga", 0.6643, 0.8361, 0.0024], ["Ga", 0.5009, 0.003, 0.0037], ["Ga", 0.6584, 0.329, 0.9989], ["Ga", 0.8278, 0.6705, 0.9999], ["Ga", 0.8303, 0.1723, 0.9974], ["N", 0.1614, 0.6656, 0.0143], ["N", 0.3329, 1.0, 0.0168], ["N", 0.1652, 0.169, 0.0134], ["N", 0.3267, 0.4995, 0.0138], ["N", 0.4959, 0.8313, 0.0151], ["N", 0.4986, 0.3332, 0.0157], ["N", 0.6604, 0.6652, 0.0139], ["N", 0.8334, 0.0057, 0.0135], ["N", 0.6672, 0.1699, 0.0152], ["N", 0.8278, 0.5016, 0.0119], ["N", 0.998, 0.8356, 0.0132], ["N", 0.9966, 0.3393, 0.0124], ["Ga", 0.1655, 0.6658, 0.057], ["Ga", 0.3334, 0.0001, 0.0583], ["Ga", 0.1664, 0.1675, 0.0565], ["Ga", 0.3319, 0.4991, 0.0566], ["Ga", 0.4992, 0.8327, 0.0577], ["Ga", 0.5006, 0.3332, 0.0574], ["Ga", 0.6656, 0.6656, 0.057], ["Ga", 0.8342, 0.0022, 0.0566], ["Ga", 0.6679, 0.168, 0.0572], ["Ga", 0.8327, 0.4997, 0.0559], ["Ga", 0.9999, 0.834, 0.0566], ["Ga", 0.9996, 0.3344, 0.0556], ["N", 0.0, 0.5, 0.071], ["N", 0.1667, 0.8333, 0.071], ["N", 0.0, 0.0, 0.071], ["N", 0.1667, 0.3333, 0.071], ["N", 0.3333, 0.6667, 0.071], ["N", 0.3333, 0.1667, 0.071], ["N", 0.5, 0.5, 0.071], ["N", 0.6667, 0.8333, 0.071], ["N", 0.5, 0.0, 0.071], ["N", 0.6667, 0.3333, 0.071], ["N", 0.8333, 0.6667, 0.071], ["N", 0.8333, 0.1667, 0.071], ["Ga", 0.0, 0.5, 0.114], ["Ga", 0.1667, 0.8333, 0.114], ["Ga", 0.0, 0.0, 0.114], ["Ga", 0.1667, 0.3333, 0.114], ["Ga", 0.3333, 0.6667, 0.114], ["Ga", 0.3333, 0.1667, 0.114], ["Ga", 0.5, 0.5, 0.114], ["Ga", 0.6667, 0.8333, 0.114], ["Ga", 0.5, 0.0, 0.114], ["Ga", 0.6667, 0.3333, 0.114], ["Ga", 0.8333, 0.6667, 0.114], ["Ga", 0.8333, 0.1667, 0.114], ["N", 0.1667, 0.6667, 0.128], ["N", 0.3333, 1.0, 0.128], ["N", 0.1667, 0.1667, 0.128], ["N", 0.3333, 0.5, 0.128], ["N", 0.5, 0.8333, 0.128], ["N", 0.5, 0.3333, 0.128], ["N", 0.6667, 0.6667, 0.128], ["N", 0.8333, 1.0, 0.128], ["N", 0.6667, 0.1667, 0.128], ["N", 0.8333, 0.5, 0.128], ["N", 0.0, 0.8333, 0.128], ["N", 1.0, 0.3333, 0.128], ["Ga", 0.1667, 0.6667, 0.171], ["Ga", 0.3333, 1.0, 0.171], ["Ga", 0.1667, 0.1667, 0.171], ["Ga", 0.3333, 0.5, 0.171], ["Ga", 0.5, 0.8333, 0.171], ["Ga", 0.5, 0.3333, 0.171], ["Ga", 0.6667, 0.6667, 0.171], ["Ga", 0.8333, 1.0, 0.171], ["Ga", 0.6667, 0.1667, 0.171], ["Ga", 0.8333, 0.5, 0.171], ["Ga", 0.0, 0.8333, 0.171], ["Ga", 1.0, 0.3333, 0.171], ["N", 0.0, 0.5, 0.185], ["N", 0.1667, 0.8333, 0.185], ["N", 0.0, 0.0, 0.185], ["N", 0.1667, 0.3333, 0.185], ["N", 0.3333, 0.6667, 0.185], ["N", 0.3333, 0.1667, 0.185], ["N", 0.5, 0.5, 0.185], ["N", 0.6667, 0.8333, 0.185], ["N", 0.5, 0.0, 0.185], ["N", 0.6667, 0.3333, 0.185], ["N", 0.8333, 0.6667, 0.185], ["N", 0.8333, 0.1667, 0.185], ["Ga", 0.0, 0.5, 0.228], ["Ga", 0.1667, 0.8333, 0.228], ["Ga", 0.0, 0.0, 0.228], ["Ga", 0.1667, 0.3333, 0.228], ["Ga", 0.3333, 0.6667, 0.228], ["Ga", 0.3333, 0.1667, 0.228], ["Ga", 0.5, 0.5, 0.228], ["Ga", 0.6667, 0.8333, 0.228], ["Ga", 0.5, 0.0, 0.228], ["Ga", 0.6667, 0.3333, 0.228], ["Ga", 0.8333, 0.6667, 0.228], ["Ga", 0.8333, 0.1667, 0.228], ["N", 0.1667, 0.6667, 0.242], ["N", 0.3333, 1.0, 0.242], ["N", 0.1667, 0.1667, 0.242], ["N", 0.3333, 0.5, 0.242], ["N", 0.5, 0.8333, 0.242], ["N", 0.5, 0.3333, 0.242], ["N", 0.6667, 0.6667, 0.242], ["N", 0.8333, 1.0, 0.242], ["N", 0.6667, 0.1667, 0.242], ["N", 0.8333, 0.5, 0.242], ["N", 0.0, 0.8333, 0.242], ["N", 1.0, 0.3333, 0.242], ["H", 0.3333, 1.0, 0.2644], ["H", 0.1667, 0.1667, 0.2644], ["H", 0.3333, 0.5, 0.2644], ["H", 0.5, 0.8333, 0.2644], ["H", 0.6667, 0.6667, 0.2644], ["H", 0.6667, 0.1667, 0.2644], ["H", 0.8333, 0.5, 0.2644], ["H", 0.0, 0.8333, 0.2644], ["H", 1.0, 0.3333, 0.2644], ["O", 0.3529, 0.3656, 0.6988], ["Ti", 0.5089, 0.3541, 0.6805], ["O", 0.5385, 0.146, 0.857], ["O", 0.2665, 0.8991, 0.8698], ["O", 0.5365, 0.2656, 0.799], ["O", 0.628, 0.9932, 0.9142], ["O", 0.3302, 0.6806, 0.9596], ["O", 0.7665, 0.3801, 0.8259], ["O", 0.9153, 0.1636, 0.7002], ["O", 0.9072, 0.5099, 0.7094], ["O", 0.2873, 0.1687, 0.8308], ["O", 0.6349, 0.4705, 0.8572], ["O", 0.0549, 0.7801, 0.921], ["Al", 0.9248, 0.9803, 0.8751], ["O", 0.1119, 0.9015, 0.8108], ["Ti", 0.6437, 0.4706, 0.8198], ["O", 0.6542, 0.8751, 0.6572], ["O", 0.3587, 0.6544, 0.653], ["Ti", 0.3506, 0.9879, 0.6787], ["O", 0.6086, 0.6666, 0.7481], ["O", 0.4456, 0.4373, 0.9629], ["Ti", 0.188, 0.7011, 0.9349], ["O", 0.1118, 0.2109, 0.7359], ["O", 0.757, 0.9071, 0.8563], ["Ti", 0.8973, 0.4942, 0.7516], ["Ti", 0.0844, 0.7552, 0.8768], ["Al", 0.5385, 0.9677, 0.7355], ["O", 0.3581, 0.8584, 0.9203], ["O", 0.9087, 0.6772, 0.6518], ["O", 0.2815, 0.7519, 0.8047], ["O", 0.179, 0.3006, 0.7973], ["Al", 0.8194, 0.8553, 0.9443], ["Al", 0.1273, 0.0189, 0.8377], ["O", 0.4388, 0.6569, 0.7003], ["Al", 0.4502, 0.8324, 0.7922], ["O", 0.1434, 0.641, 0.8985], ["O", 0.8383, 0.6447, 0.7477], ["Ti", 0.8334, 0.5141, 0.6764], ["O", 0.4695, 0.476, 0.6537], ["Al", 0.8256, 0.0028, 0.6758], ["O", 0.8539, 0.5789, 0.8956], ["Ti", 0.4421, 0.3114, 0.9376], ["O", 0.0085, 0.0858, 0.8394], ["Al", 0.9487, 0.4866, 0.8245], ["O", 0.5302, 0.2814, 0.7132], ["O", 0.7277, 0.3488, 0.7571], ["Ti", 0.6249, 0.1847, 0.8226], ["Ti", 0.6421, 0.8666, 0.8906], ["O", 0.346, 0.1368, 0.9632], ["Ti", 0.5329, 0.2425, 0.7552], ["O", 0.5693, 0.4198, 0.9125], ["Ti", 0.8775, 0.0645, 0.7403], ["O", 0.2357, 0.8286, 0.6998], ["O", 0.9894, 0.1245, 0.9001], ["Ti", 0.3391, 0.2874, 0.8011], ["O", 0.4632, 0.1141, 0.9155], ["O", 0.8483, 0.9028, 0.7651], ["O", 0.8198, 0.7005, 0.9581], ["O", 0.0187, 0.4265, 0.7499], ["Al", 0.4813, 0.8067, 0.6743], ["O", 0.0074, 0.5669, 0.9569], ["O", 0.469, 0.0637, 0.751], ["O", 0.6713, 0.3736, 0.6564], ["Ti", 0.1245, 0.7573, 0.7989], ["Al", 0.6913, 0.4218, 0.8887], ["O", 0.1448, 0.8059, 0.759], ["Al", 0.441, 0.6458, 0.7387], ["O", 0.9758, 0.8098, 0.7044], ["O", 0.6316, 0.3059, 0.9589], ["O", 0.1623, 0.3722, 0.6594], ["O", 0.4202, 0.9228, 0.6496], ["O", 0.5107, 0.9984, 0.9631], ["Ti", 0.9037, 0.6263, 0.9327], ["O", 0.7553, 0.6527, 0.8064], ["O", 0.9483, 0.4356, 0.6569], ["Ti", 0.1439, 0.8778, 0.7249], ["O", 0.938, 0.1787, 0.7761], ["Al", 0.3633, 0.0017, 0.9459], ["O", 0.3995, 0.1756, 0.6584], ["O", 0.863, 0.1516, 0.6503], ["O", 0.4558, 0.8033, 0.7538], ["O", 0.0337, 0.6513, 0.843], ["Ti", 0.6744, 0.1899, 0.9346], ["Al", 0.0053, 0.8486, 0.6672], ["Ti", 0.0941, 0.1722, 0.9323], ["O", 0.0352, 0.9049, 0.8687], ["O", 0.5412, 0.0023, 0.8071], ["O", 0.8012, 0.9003, 0.7089], ["Al", 0.9803, 0.2973, 0.672], ["O", 0.6991, 0.5649, 0.6939], ["Al", 0.6548, 0.9492, 0.8318], ["O", 0.529, 0.8984, 0.8621], ["Ti", 0.4447, 0.9945, 0.8826], ["O", 0.2164, 0.8545, 0.9628], ["O", 0.6652, 0.8412, 0.9612], ["Ti", 0.9706, 0.2057, 0.8163], ["Ti", 0.7716, 0.7101, 0.7214], ["O", 0.2987, 0.4952, 0.7517], ["O", 0.715, 0.051, 0.743], ["O", 0.2664, 0.2313, 0.9193], ["Ti", 0.1279, 0.3522, 0.761], ["O", 0.944, 0.9582, 0.6548], ["O", 0.4768, 0.4607, 0.8093], ["Ti", 0.7105, 0.7543, 0.7829], ["O", 0.5967, 0.809, 0.8044], ["O", 0.8044, 0.8623, 0.9066], ["Al", 0.2724, 0.2277, 0.7251], ["O", 0.8074, 0.1928, 0.9583], ["O", 0.7393, 0.3014, 0.9036], ["Al", 0.3461, 0.5026, 0.6748], ["O", 0.1157, 0.3036, 0.9588], ["O", 0.9792, 0.9987, 0.9577], ["O", 0.3645, 0.2544, 0.759], ["O", 0.5097, 0.7247, 0.9119], ["O", 0.0204, 0.3796, 0.8262], ["O", 0.5009, 0.9489, 0.6982], ["O", 0.7778, 0.1324, 0.8275], ["Ti", 0.497, 0.8254, 0.9417], ["O", 0.9725, 0.572, 0.7899], ["O", 0.175, 0.9143, 0.6527], ["O", 0.2459, 0.062, 0.7113]]}, "structure_after_r2scan": {"lattice_angstrom": [[9.567, 5.524, 0.0], [-9.567, 5.524, 0.0], [0.0, 0.0, 45.573]], "sites_fractional": [["Ga", 0.9959, 0.4923, 0.6177], ["Ga", 0.1711, 0.8408, 0.6151], ["Ga", 0.9955, 0.0004, 0.6153], ["Ga", 0.1689, 0.3381, 0.618], ["Ga", 0.3347, 0.6653, 0.6149], ["Ga", 0.3405, 0.1658, 0.6186], ["Ga", 0.4994, 0.4991, 0.6149], ["Ga", 0.6662, 0.8374, 0.6175], ["Ga", 0.4948, 0.9927, 0.6138], ["Ga", 0.6669, 0.3347, 0.6162], ["Ga", 0.8398, 0.6672, 0.6137], ["Ga", 0.8338, 0.164, 0.6129], ["N", 0.1636, 0.6659, 0.6041], ["N", 0.3351, 0.0036, 0.6003], ["N", 0.1702, 0.1685, 0.6053], ["N", 0.3321, 0.4973, 0.6008], ["N", 0.5013, 0.8305, 0.6003], ["N", 0.5008, 0.3324, 0.6016], ["N", 0.67, 0.6694, 0.6037], ["N", 0.8306, 0.9958, 0.6001], ["N", 0.6641, 0.1651, 0.6029], ["N", 0.8344, 0.4974, 0.6013], ["N", 0.0025, 0.8374, 0.6007], ["N", 0.0032, 0.3336, 0.6012], ["Ga", 0.1658, 0.6662, 0.5597], ["Ga", 0.3334, 0.0012, 0.5582], ["Ga", 0.168, 0.1678, 0.5602], ["Ga", 0.3325, 0.499, 0.5586], ["Ga", 0.5007, 0.8328, 0.5582], ["Ga", 0.4997, 0.3326, 0.559], ["Ga", 0.667, 0.6678, 0.5595], ["Ga", 0.8326, 0.9984, 0.5581], ["Ga", 0.666, 0.1668, 0.559], ["Ga", 0.8337, 0.4991, 0.5586], ["Ga", 0.0007, 0.8344, 0.5583], ["Ga", 0.0017, 0.3344, 0.5587], ["N", 0.0, 0.5, 0.5446], ["N", 0.1667, 0.8333, 0.5446], ["N", 0.0, 0.0, 0.5446], ["N", 0.1667, 0.3333, 0.5446], ["N", 0.3333, 0.6667, 0.5446], ["N", 0.3333, 0.1667, 0.5446], ["N", 0.5, 0.5, 0.5446], ["N", 0.6667, 0.8333, 0.5446], ["N", 0.5, 0.0, 0.5446], ["N", 0.6667, 0.3333, 0.5446], ["N", 0.8333, 0.6667, 0.5446], ["N", 0.8333, 0.1667, 0.5446], ["Ga", 0.0, 0.5, 0.5017], ["Ga", 0.1667, 0.8333, 0.5017], ["Ga", 0.0, 0.0, 0.5017], ["Ga", 0.1667, 0.3333, 0.5017], ["Ga", 0.3333, 0.6667, 0.5017], ["Ga", 0.3333, 0.1667, 0.5017], ["Ga", 0.5, 0.5, 0.5017], ["Ga", 0.6667, 0.8333, 0.5017], ["Ga", 0.5, 0.0, 0.5017], ["Ga", 0.6667, 0.3333, 0.5017], ["Ga", 0.8333, 0.6667, 0.5017], ["Ga", 0.8333, 0.1667, 0.5017], ["N", 0.1667, 0.6667, 0.4876], ["N", 0.3333, 1.0, 0.4876], ["N", 0.1667, 0.1667, 0.4876], ["N", 0.3333, 0.5, 0.4876], ["N", 0.5, 0.8333, 0.4876], ["N", 0.5, 0.3333, 0.4876], ["N", 0.6667, 0.6667, 0.4876], ["N", 0.8333, 1.0, 0.4876], ["N", 0.6667, 0.1667, 0.4876], ["N", 0.8333, 0.5, 0.4876], ["N", 0.0, 0.8333, 0.4876], ["N", 1.0, 0.3333, 0.4876], ["Ga", 0.1667, 0.6667, 0.4447], ["Ga", 0.3333, 1.0, 0.4447], ["Ga", 0.1667, 0.1667, 0.4447], ["Ga", 0.3333, 0.5, 0.4447], ["Ga", 0.5, 0.8333, 0.4447], ["Ga", 0.5, 0.3333, 0.4447], ["Ga", 0.6667, 0.6667, 0.4447], ["Ga", 0.8333, 1.0, 0.4447], ["Ga", 0.6667, 0.1667, 0.4447], ["Ga", 0.8333, 0.5, 0.4447], ["Ga", 0.0, 0.8333, 0.4447], ["Ga", 1.0, 0.3333, 0.4447], ["N", 0.0, 0.5, 0.4306], ["N", 0.1667, 0.8333, 0.4306], ["N", 0.0, 0.0, 0.4306], ["N", 0.1667, 0.3333, 0.4306], ["N", 0.3333, 0.6667, 0.4306], ["N", 0.3333, 0.1667, 0.4306], ["N", 0.5, 0.5, 0.4306], ["N", 0.6667, 0.8333, 0.4306], ["N", 0.5, 0.0, 0.4306], ["N", 0.6667, 0.3333, 0.4306], ["N", 0.8333, 0.6667, 0.4306], ["N", 0.8333, 0.1667, 0.4306], ["Ga", 0.0, 0.5, 0.3877], ["Ga", 0.1667, 0.8333, 0.3877], ["Ga", 0.0, 0.0, 0.3877], ["Ga", 0.1667, 0.3333, 0.3877], ["Ga", 0.3333, 0.6667, 0.3877], ["Ga", 0.3333, 0.1667, 0.3877], ["Ga", 0.5, 0.5, 0.3877], ["Ga", 0.6667, 0.8333, 0.3877], ["Ga", 0.5, 0.0, 0.3877], ["Ga", 0.6667, 0.3333, 0.3877], ["Ga", 0.8333, 0.6667, 0.3877], ["Ga", 0.8333, 0.1667, 0.3877], ["N", 0.1667, 0.6667, 0.3737], ["N", 0.3333, 1.0, 0.3737], ["N", 0.1667, 0.1667, 0.3737], ["N", 0.3333, 0.5, 0.3737], ["N", 0.5, 0.8333, 0.3737], ["N", 0.5, 0.3333, 0.3737], ["N", 0.6667, 0.6667, 0.3737], ["N", 0.8333, 1.0, 0.3737], ["N", 0.6667, 0.1667, 0.3737], ["N", 0.8333, 0.5, 0.3737], ["N", 0.0, 0.8333, 0.3737], ["N", 1.0, 0.3333, 0.3737], ["H", 0.3333, 1.0, 0.3513], ["H", 0.1667, 0.1667, 0.3513], ["H", 0.3333, 0.5, 0.3513], ["H", 0.5, 0.8333, 0.3513], ["H", 0.6667, 0.6667, 0.3513], ["H", 0.6667, 0.1667, 0.3513], ["H", 0.8333, 0.5, 0.3513], ["H", 0.0, 0.8333, 0.3513], ["H", 1.0, 0.3333, 0.3513], ["Ga", 0.9973, 0.5054, 0.9968], ["Ga", 0.1713, 0.8387, 0.0008], ["Ga", 0.0038, 0.0045, 0.9996], ["Ga", 0.166, 0.3315, 0.9973], ["Ga", 0.3304, 0.6655, 0.0007], ["Ga", 0.3329, 0.166, 0.0001], ["Ga", 0.4994, 0.4972, 0.0006], ["Ga", 0.6688, 0.8367, 0.0022], ["Ga", 0.5044, 0.0024, 0.0036], ["Ga", 0.6599, 0.3266, 0.9995], ["Ga", 0.8324, 0.6709, 0.9992], ["Ga", 0.833, 0.1705, 0.9981], ["N", 0.1636, 0.6663, 0.0135], ["N", 0.3364, 0.003, 0.0155], ["N", 0.1682, 0.1683, 0.0141], ["N", 0.3315, 0.4988, 0.013], ["N", 0.4989, 0.8306, 0.0149], ["N", 0.4982, 0.3309, 0.0149], ["N", 0.6664, 0.6672, 0.0141], ["N", 0.8366, 0.0057, 0.0139], ["N", 0.6704, 0.1693, 0.0155], ["N", 0.8291, 0.5003, 0.0116], ["N", 0.0011, 0.8345, 0.0135], ["N", 0.0019, 0.34, 0.0115], ["Ga", 0.1656, 0.666, 0.0566], ["Ga", 0.3336, 0.0009, 0.0576], ["Ga", 0.1671, 0.1672, 0.0567], ["Ga", 0.3324, 0.499, 0.0563], ["Ga", 0.4997, 0.8326, 0.0576], ["Ga", 0.4998, 0.3324, 0.0571], ["Ga", 0.6667, 0.6663, 0.057], ["Ga", 0.8346, 0.002, 0.0567], ["Ga", 0.6681, 0.1678, 0.0575], ["Ga", 0.8329, 0.4999, 0.0558], ["Ga", 0.0001, 0.8337, 0.0566], ["Ga", 0.0004, 0.3346, 0.0554], ["N", 0.0, 0.5, 0.071], ["N", 0.1667, 0.8333, 0.071], ["N", 0.0, 0.0, 0.071], ["N", 0.1667, 0.3333, 0.071], ["N", 0.3333, 0.6667, 0.071], ["N", 0.3333, 0.1667, 0.071], ["N", 0.5, 0.5, 0.071], ["N", 0.6667, 0.8333, 0.071], ["N", 0.5, 0.0, 0.071], ["N", 0.6667, 0.3333, 0.071], ["N", 0.8333, 0.6667, 0.071], ["N", 0.8333, 0.1667, 0.071], ["Ga", 0.0, 0.5, 0.114], ["Ga", 0.1667, 0.8333, 0.114], ["Ga", 0.0, 0.0, 0.114], ["Ga", 0.1667, 0.3333, 0.114], ["Ga", 0.3333, 0.6667, 0.114], ["Ga", 0.3333, 0.1667, 0.114], ["Ga", 0.5, 0.5, 0.114], ["Ga", 0.6667, 0.8333, 0.114], ["Ga", 0.5, 0.0, 0.114], ["Ga", 0.6667, 0.3333, 0.114], ["Ga", 0.8333, 0.6667, 0.114], ["Ga", 0.8333, 0.1667, 0.114], ["N", 0.1667, 0.6667, 0.128], ["N", 0.3333, 1.0, 0.128], ["N", 0.1667, 0.1667, 0.128], ["N", 0.3333, 0.5, 0.128], ["N", 0.5, 0.8333, 0.128], ["N", 0.5, 0.3333, 0.128], ["N", 0.6667, 0.6667, 0.128], ["N", 0.8333, 1.0, 0.128], ["N", 0.6667, 0.1667, 0.128], ["N", 0.8333, 0.5, 0.128], ["N", 0.0, 0.8333, 0.128], ["N", 1.0, 0.3333, 0.128], ["Ga", 0.1667, 0.6667, 0.171], ["Ga", 0.3333, 1.0, 0.171], ["Ga", 0.1667, 0.1667, 0.171], ["Ga", 0.3333, 0.5, 0.171], ["Ga", 0.5, 0.8333, 0.171], ["Ga", 0.5, 0.3333, 0.171], ["Ga", 0.6667, 0.6667, 0.171], ["Ga", 0.8333, 1.0, 0.171], ["Ga", 0.6667, 0.1667, 0.171], ["Ga", 0.8333, 0.5, 0.171], ["Ga", 0.0, 0.8333, 0.171], ["Ga", 1.0, 0.3333, 0.171], ["N", 0.0, 0.5, 0.185], ["N", 0.1667, 0.8333, 0.185], ["N", 0.0, 0.0, 0.185], ["N", 0.1667, 0.3333, 0.185], ["N", 0.3333, 0.6667, 0.185], ["N", 0.3333, 0.1667, 0.185], ["N", 0.5, 0.5, 0.185], ["N", 0.6667, 0.8333, 0.185], ["N", 0.5, 0.0, 0.185], ["N", 0.6667, 0.3333, 0.185], ["N", 0.8333, 0.6667, 0.185], ["N", 0.8333, 0.1667, 0.185], ["Ga", 0.0, 0.5, 0.228], ["Ga", 0.1667, 0.8333, 0.228], ["Ga", 0.0, 0.0, 0.228], ["Ga", 0.1667, 0.3333, 0.228], ["Ga", 0.3333, 0.6667, 0.228], ["Ga", 0.3333, 0.1667, 0.228], ["Ga", 0.5, 0.5, 0.228], ["Ga", 0.6667, 0.8333, 0.228], ["Ga", 0.5, 0.0, 0.228], ["Ga", 0.6667, 0.3333, 0.228], ["Ga", 0.8333, 0.6667, 0.228], ["Ga", 0.8333, 0.1667, 0.228], ["N", 0.1667, 0.6667, 0.242], ["N", 0.3333, 1.0, 0.242], ["N", 0.1667, 0.1667, 0.242], ["N", 0.3333, 0.5, 0.242], ["N", 0.5, 0.8333, 0.242], ["N", 0.5, 0.3333, 0.242], ["N", 0.6667, 0.6667, 0.242], ["N", 0.8333, 1.0, 0.242], ["N", 0.6667, 0.1667, 0.242], ["N", 0.8333, 0.5, 0.242], ["N", 0.0, 0.8333, 0.242], ["N", 1.0, 0.3333, 0.242], ["H", 0.3333, 1.0, 0.2644], ["H", 0.1667, 0.1667, 0.2644], ["H", 0.3333, 0.5, 0.2644], ["H", 0.5, 0.8333, 0.2644], ["H", 0.6667, 0.6667, 0.2644], ["H", 0.6667, 0.1667, 0.2644], ["H", 0.8333, 0.5, 0.2644], ["H", 0.0, 0.8333, 0.2644], ["H", 1.0, 0.3333, 0.2644], ["O", 0.3553, 0.3551, 0.6995], ["Ti", 0.5094, 0.3445, 0.6805], ["O", 0.5473, 0.1402, 0.8573], ["O", 0.2758, 0.8964, 0.8704], ["O", 0.5685, 0.275, 0.7997], ["O", 0.6399, 0.9927, 0.9155], ["O", 0.3315, 0.6824, 0.9596], ["O", 0.7769, 0.3765, 0.8366], ["O", 0.9241, 0.1636, 0.701], ["O", 0.9233, 0.5282, 0.7096], ["O", 0.2961, 0.1497, 0.828], ["O", 0.6205, 0.4501, 0.8614], ["O", 0.0487, 0.7676, 0.9198], ["Al", 0.9476, 0.9766, 0.8763], ["O", 0.1206, 0.8877, 0.8065], ["Ti", 0.6466, 0.4628, 0.8235], ["O", 0.6591, 0.8737, 0.6582], ["O", 0.3645, 0.652, 0.6537], ["Ti", 0.3476, 0.9784, 0.6801], ["O", 0.6151, 0.6665, 0.749], ["O", 0.4993, 0.4649, 0.9616], ["Ti", 0.1871, 0.7043, 0.9351], ["O", 0.124, 0.2022, 0.7373], ["O", 0.7762, 0.9128, 0.8577], ["Ti", 0.9268, 0.5133, 0.752], ["Ti", 0.082, 0.7385, 0.8767], ["Al", 0.5468, 0.9679, 0.7366], ["O", 0.3661, 0.8618, 0.9207], ["O", 0.9071, 0.6767, 0.6525], ["O", 0.2882, 0.7416, 0.803], ["O", 0.1878, 0.2944, 0.7971], ["Al", 0.8373, 0.8633, 0.9452], ["Al", 0.1335, 0.001, 0.8347], ["O", 0.4439, 0.6527, 0.7011], ["Al", 0.4622, 0.827, 0.7934], ["O", 0.1614, 0.6439, 0.8989], ["O", 0.8436, 0.6558, 0.7502], ["Ti", 0.8363, 0.5149, 0.6773], ["O", 0.4722, 0.4711, 0.6544], ["Al", 0.8319, 0.0027, 0.6767], ["O", 0.8946, 0.576, 0.8884], ["Ti", 0.504, 0.3483, 0.9362], ["O", 0.0239, 0.0793, 0.8393], ["Al", 0.9549, 0.4733, 0.8277], ["O", 0.5367, 0.2759, 0.713], ["O", 0.7483, 0.3661, 0.7553], ["Ti", 0.6403, 0.1811, 0.8244], ["Ti", 0.6581, 0.8696, 0.8915], ["O", 0.326, 0.1414, 0.959], ["Ti", 0.5575, 0.252, 0.7557], ["O", 0.6809, 0.4737, 0.919], ["Ti", 0.8857, 0.0621, 0.7411], ["O", 0.2319, 0.8116, 0.6997], ["O", 0.0606, 0.1104, 0.9024], ["Ti", 0.3466, 0.2804, 0.8009], ["O", 0.4778, 0.1185, 0.9154], ["O", 0.8576, 0.9043, 0.7674], ["O", 0.8309, 0.7032, 0.9578], ["O", 0.0298, 0.4257, 0.749], ["Al", 0.4849, 0.8044, 0.6751], ["O", 0.0001, 0.5616, 0.9556], ["O", 0.489, 0.071, 0.7531], ["O", 0.6739, 0.3713, 0.6567], ["Ti", 0.1249, 0.7338, 0.7991], ["Al", 0.7287, 0.4195, 0.8851], ["O", 0.1114, 0.732, 0.7558], ["Al", 0.4488, 0.6454, 0.7394], ["O", 0.9833, 0.8108, 0.7054], ["O", 0.6241, 0.287, 0.9599], ["O", 0.166, 0.3704, 0.6599], ["O", 0.4259, 0.9217, 0.6509], ["O", 0.5129, 0.9997, 0.9633], ["Ti", 0.8868, 0.6075, 0.9301], ["O", 0.7587, 0.6431, 0.8093], ["O", 0.951, 0.4343, 0.6576], ["Ti", 0.1413, 0.8512, 0.7265], ["O", 0.9475, 0.181, 0.7761], ["Al", 0.3703, 0.0087, 0.945], ["O", 0.3975, 0.1681, 0.6589], ["O", 0.865, 0.1507, 0.6513], ["O", 0.4649, 0.8031, 0.7548], ["O", 0.0587, 0.6478, 0.8412], ["Ti", 0.6821, 0.1811, 0.9342], ["Al", 0.0084, 0.8471, 0.6682], ["Ti", 0.1726, 0.1775, 0.9336], ["O", 0.038, 0.8845, 0.8653], ["O", 0.5501, 0.9943, 0.8093], ["O", 0.8082, 0.8992, 0.7099], ["Al", 0.9843, 0.2964, 0.6728], ["O", 0.7035, 0.5616, 0.6952], ["Al", 0.6679, 0.9443, 0.8326], ["O", 0.5433, 0.8958, 0.8632], ["Ti", 0.4493, 0.9866, 0.8827], ["O", 0.2189, 0.8621, 0.9617], ["O", 0.6765, 0.8458, 0.9613], ["Ti", 0.9851, 0.2004, 0.8165], ["Ti", 0.7755, 0.7096, 0.7221], ["O", 0.3088, 0.493, 0.7526], ["O", 0.7231, 0.0485, 0.7434], ["O", 0.3446, 0.2913, 0.9153], ["Ti", 0.1377, 0.3482, 0.7606], ["O", 0.95, 0.959, 0.6556], ["O", 0.4821, 0.4509, 0.8119], ["Ti", 0.7241, 0.7478, 0.7837], ["O", 0.6093, 0.8031, 0.8053], ["O", 0.8236, 0.8726, 0.9074], ["Al", 0.2834, 0.2162, 0.7262], ["O", 0.8134, 0.1906, 0.9589], ["O", 0.7561, 0.2915, 0.9031], ["Al", 0.3506, 0.4985, 0.6758], ["O", 0.1566, 0.2964, 0.9579], ["O", 0.9972, 0.9991, 0.9592], ["O", 0.3834, 0.2564, 0.7596], ["O", 0.5226, 0.7262, 0.9126], ["O", 0.0315, 0.3709, 0.8279], ["O", 0.4993, 0.9414, 0.6998], ["O", 0.7909, 0.1279, 0.8275], ["Ti", 0.5024, 0.8243, 0.9417], ["O", 0.9614, 0.5472, 0.793], ["O", 0.1763, 0.9078, 0.6536], ["O", 0.2559, 0.0452, 0.7142]]}, "definitions": "The barrier for holes is the channel's valence edge less the insulator's, and that for electrons is the insulator's conduction edge less the channel's. By our own rule, the glass's valence edge passes over one filled level for every 20 anions, which in oxides usually puts it 0.2 to 0.7 eV under the highest, and with nitrogen can put it further. Its conduction edge passes over up to as many empty levels that are spread over fewer than ten atoms.", "run_times": ["r²SCAN and HSE06 on the channel's crystal (4 atoms): 11 s on 16 vCPUs (Intel Xeon).", "melt, quench and vibrations of the glass with PET-MAD, 6 runs (112 atoms): 2,667 to 2,996 s each on 4 vCPUs (AMD EPYC).", "r²SCAN relaxation of the glass in the DFT code, 6 runs (112 atoms): 187 to 575 s each on 16 vCPUs (AMD EPYC, Intel Xeon).", "levels of the glass in the DFT code, once with HSE06 and twice with dielectric-dependent PBE0, 6 runs (112 atoms): 313 to 1,207 s each on 16 vCPUs (AMD EPYC, Intel Xeon).", "melt and quench of the insulator on the channel with PET-MAD, 10 runs (289 atoms): 1,029 to 2,101 s each on 16 vCPUs (AMD EPYC, Intel Xeon).", "r²SCAN relaxation of the stack in the DFT code, 10 runs (379 atoms): 300 to 1,077 s each on 16 vCPUs (AMD EPYC, Intel Xeon)."]}